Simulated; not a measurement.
{"material": "amorphous Ge₃₀In₁₈Te₅₂", "nominal_atomic_percent": {"Ge": 30.0, "In": 18.0, "Te": 52.0}, "how_its_cells_were_made": "A learned potential (a NEP) cooled 6 melts of about 100 atoms (starting temperature 1200 K) at 0.7 to 2.1 K/ps, under 0.3 GPa, and another, PET-MAD, annealed them. VASP, in r²SCAN+rVV10 without spin, then relaxed each glass's atoms and volume at 0 K. The melts were cooled under a load, which was chosen to bring six trial glasses near their measured densities. So fast a quench leaves more disorder than a real glass has, and the composition may really crystallise or unmix.", "cell": "Number 4 of 6. One cell's values scatter about the glass's.", "atoms_in_the_cell": {"Ge": 30, "In": 18, "Te": 52}, "structure": {"method": "A learned potential's quench, last relaxed in r²SCAN+rVV10 by our DFT code.", "cubic_cell_side_angstrom": 14.736, "positions_angstrom": {"Ge": [[3.43, 14.62, 11.89], [3.75, 10.7, 10.78], [11.97, 12.68, 7.83], [5.74, 0.45, 14.7], [7.92, 9.12, 4.66], [10.02, 13.55, 4.21], [6.34, 14.04, 4.49], [1.25, 9.18, 6.52], [5.95, 3.08, 9.15], [2.53, 4.38, 6.37], [13.43, 10.97, 13.27], [10.37, 6.6, 13.66], [2.75, 5.79, 8.47], [3.91, 3.26, 0.08], [9.35, 0.17, 2.25], [1.91, 9.63, 0.06], [2.45, 14.47, 2.98], [12.82, 3.41, 8.42], [6.53, 9.84, 13.35], [0.8, 14.57, 11.88], [4.87, 5.3, 5.6], [14.2, 3.13, 1.13], [14.07, 12.11, 4.91], [3.95, 6.92, 0.55], [13.49, 4.26, 13.16], [10.49, 1.13, 0.26], [9.58, 9.13, 6.67], [4.38, 14.65, 9.62], [0.95, 5.35, 10.09], [11.08, 4.21, 10.29]], "In": [[2.84, 11.37, 6.08], [13.84, 4.08, 4.73], [13.72, 14.13, 1.14], [6.32, 7.68, 8.59], [7.47, 6.3, 1.54], [9.1, 5.38, 6.24], [1.46, 7.04, 12.04], [5.99, 2.31, 2.07], [1.19, 5.96, 2.58], [12.98, 8.7, 3.18], [8.11, 3.52, 13.16], [12.8, 0.1, 11.67], [8.9, 10.42, 1.23], [0.82, 0.32, 8.91], [13.84, 10.61, 7.45], [10.13, 9.78, 12.41], [2.51, 12.28, 14.55], [7.04, 12.31, 7.93]], "Te": [[2.46, 8.51, 2.43], [14.49, 8.43, 13.85], [10.18, 10.97, 3.7], [4.59, 2.19, 12.44], [12.31, 10.46, 10.88], [12.11, 8.56, 6.31], [2.38, 8.42, 8.82], [6.81, 3.66, 6.53], [1.39, 0.25, 14.61], [11.28, 3.61, 6.16], [5.67, 11.68, 5.48], [0.85, 6.34, 5.53], [3.71, 12.18, 2.44], [5.54, 7.88, 5.9], [3.7, 8.53, 13.04], [9.33, 6.93, 3.84], [9.75, 4.61, 0.56], [7.1, 13.48, 2.02], [8.25, 7.63, 12.4], [5.86, 5.1, 13.96], [4.94, 5.61, 9.96], [8.39, 4.03, 10.43], [8.14, 0.76, 13.47], [6.39, 9.1, 1.35], [12.23, 14.1, 5.51], [0.45, 3.11, 11.3], [1.35, 13.81, 5.47], [1.94, 5.22, 14.38], [11.08, 8.75, 0.37], [6.39, 10.17, 9.94], [0.87, 11.87, 11.94], [1.51, 3.13, 3.03], [9.15, 7.16, 8.48], [13.61, 6.08, 8.7], [6.96, 14.59, 9.57], [3.09, 12.51, 8.8], [14.7, 2.27, 6.8], [5.18, 5.11, 2.95], [8.59, 2.48, 3.22], [11.47, 2.58, 12.39], [8.41, 14.51, 6.06], [12.22, 6.38, 11.67], [3.44, 1.91, 8.26], [8.52, 11.81, 13.55], [4.45, 1.13, 4.34], [9.7, 11.25, 8.28], [11.53, 0.17, 9.14], [13.11, 5.47, 2.23], [11.64, 13.56, 14.03], [4.81, 12.38, 12.82], [14.16, 11.61, 2.29], [12.66, 1.47, 2.66]]}}, "density": {"method": "The volume that VASP's r²SCAN+rVV10 gave after the learned potential's quench.", "known_error": "It was about 4% under the measured density in 32 chalcogenide glasses and films.", "g_per_cm3": 5.65}, "thermal_conductivity": {"method": "Calculated by the harmonic theory of Allen and Feldman, in r²SCAN+rVV10 without spin, by our plane-wave PAW DFT code. That relaxed the cell's atoms again at its volume, to 0.003 eV/Å, and found its force constants by perturbation theory, at 300 eV and Γ. They were interpolated to 4×4×4 wavevectors. The long-ranged forces of the Born charges are left out in this cell, where the filled and empty levels at that k-point, which may be a defect's, lie within 0.5 eV, and the levels there are smeared by 0.05 eV. A mode's diffusivity sums its couplings to the others by the heat flux, and we gave that sum's delta function a Gaussian's standard deviation of 0.31 meV, which is four spacings of the lower half of the modes. The modes have Bose–Einstein statistics, and the structure is frozen at every temperature. Anharmonicity, the long free paths of sound waves, any electrons' heat and a film's interfaces are left out.", "known_error": "It usually reads low, and it failed its check on changes. For about 35 chalcogenide glasses and films at room temperature, it gave a median of about 0.75 of the measured value, and 0.6 to 1.15 for eight in ten. Most bulk selenides read about 0.7, as did Ge₂Sb₂Te₅, the best-measured film, while one laboratory's films and two Te-rich glasses mostly read high. It followed the changes among bulk Ge–Ga–Se glasses, but among like tellurides it did worse than assuming none. Other temperatures are unchecked, and many such glasses soften or crystallise below 600 K.", "at_300_k_w_per_m_k": 0.158, "along_x_y_and_z_at_300_k_w_per_m_k": [0.169, 0.155, 0.151], "by_temperature_w_per_m_k": {"100 K": 0.147, "150 K": 0.153, "200 K": 0.156, "250 K": 0.157, "300 K": 0.158, "400 K": 0.159, "500 K": 0.159, "600 K": 0.159}}, "notes_on_the_results": {"remarks": ["2 of the 6 melts showed Bragg peaks at first, and ended amorphous only when cooled again, faster."]}, "run_times": ["r²SCAN+rVV10 relaxation, perturbation theory and Allen–Feldman sums in our DFT code (100 atoms): 1,126 s on 16 vCPUs (AMD EPYC)."]}